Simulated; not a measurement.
{"material": "amorphous Si₂Ta₂O₉ on SiGe₃", "family": "amorphous insulators on silicon, germanium and other cubic channels", "design": {"channel": "SiGe3", "host": "Ta", "guest": "Si", "share": 0.5, "nitrogen": 0}, "what": "band alignment of amorphous Si₂Ta₂O₉ and SiGe₃(001), as the mean of 10 stacks", "method": "A stack is periodic, with two abrupt interfaces on SiGe₃(001), and has no native oxide, interlayer, hydrogen or fixed charge. The insulator has just enough extra anions to take the electrons of the faces' cut bonds. The channel is an unstrained, ordered cell of eight atoms, and not a random alloy. The insulator was melted and quenched between the faces by the learned potential PET-MAD, with every mass set to 25 u, under restraints that keep the channel whole, its back bonds free of anions, the anions apart and the film unpolarised. Then r²SCAN relaxed it for up to about eight steps at one k-point, with the channel's inner planes held, and lined up the two sides by the potentials at their atoms. The insulator's edges are medians over 6 cells of the glass alone, which PET-MAD quenched and r²SCAN relaxed. They are from PBE0 with 1/ε∞ of exact exchange, in one snapshot of PET-MAD's zero-point and 300 K vibrations. The channel's edges are HSE06's at r²SCAN's lattice, with the valence edge raised as spin–orbit coupling raises r²SCAN's. The code is our DFT code, but for the channel's lattice and spin–orbit shift and the glass's ε∞, which are VASP's. The optical permittivity is from r²SCAN in VASP.", "check_against_measurements": {"summary": "This method failed its check, against internal photoemission from one group on 12 channels and photoemission from seven groups on silicon. Between channels, a change in the insulator's conduction edge over the channel's valence edge was 0.68 eV off (root mean square), where 0.5 was allowed and predicting no change gives 0.70. A change of insulator was 0.69 eV off for electrons, against 0.64, and 0.87 for holes, against 0.92. Without silica, both were about twice as far off as predicting no change. Against internal photoemission, the conduction edges of insulators other than silica lay 0.5 eV too low on silicon, on average, and 0.5 eV too high on germanium. Barriers for holes were 0.7 eV too high on average, and Al₂O₃'s and HfO₂'s on silicon 0.9 to 2.3 eV too high. Nine of the alloy channels weren't compared, SiGe among them. The channel's gap, which the barrier for electrons subtracts, is unchecked, as are the density, the permittivity and the bonds.", "properties": {}}, "caveats": ["The potential feels no long-range field, and it sets where the ions near the interface end up, and so the interface's dipole. Melting eight pairs again in r²SCAN moved their mean barriers by up to 0.7 eV, and the standard errors leave that out.", "A stack has a gap if r²SCAN gives it over 0.3 eV at its one k-point. The others are averaged in, and the mean is unsound if they are the majority.", "By our own rule, a cell is partly crystallised if its cations' strongest Bragg peak is over half a perfect crystal's. Glassy ones have 0.15 to 0.4 of it, and some lie between.", "The hybrid's gaps of these glasses can miss those of real films by about 2 eV either way. Silica's is 9.9 eV against a measured 8.9 (Afanas'ev and Stesmans, 2000)."], "percent_of_stacks_with_a_gap": 100.0, "channel_gap_ev": 0.817, "values": {"electron_barrier_ev": 1.589, "hole_barrier_ev": 4.35, "insulator_gap_ev": 6.757, "density_g_cm3": 4.57, "optical_permittivity": 2.94}, "standard_errors_of_sampling": {"electron_barrier_ev": 0.16, "hole_barrier_ev": 0.17, "insulator_gap_ev": 0.165, "density_g_cm3": 0.097, "optical_permittivity": 0.047}, "standard_deviation_between_stacks_ev": 0.394, "with_the_glass_edges_from": {"r2scan": {"electron_barrier_ev": 0.607, "hole_barrier_ev": 2.81}, "hse06": {"electron_barrier_ev": 0.969, "hole_barrier_ev": 3.568}, "dielectric_dependent_pbe0_at_rest": {"electron_barrier_ev": 1.629, "hole_barrier_ev": 4.586}}, "partly_crystallised_but_counted_with_the_rest": {"stacks": "0 of 10", "cells_of_the_glass": "0 of 6"}, "definitions": "The barrier for holes is the channel's valence edge less the insulator's, and that for electrons is the insulator's conduction edge less the channel's. By our own rule, the glass's valence edge passes over one filled level for every 20 anions, which in oxides usually puts it 0.2 to 0.7 eV under the highest, and with nitrogen can put it further. Its conduction edge passes over up to as many empty levels that are spread over fewer than ten atoms.", "run_times": ["r²SCAN and HSE06 on the channel's crystal in our DFT code (8 atoms): 227 s on 16 vCPUs (AMD EPYC).", "melt, quench and vibrations of the glass with PET-MAD, 6 runs (104 atoms): 1,718 to 2,191 s each on 4 vCPUs (AMD EPYC).", "r²SCAN relaxation of the glass in our DFT code, 6 runs (104 atoms): 182 to 539 s each on 16 vCPUs (AMD EPYC, Intel Xeon).", "levels of the glass in our DFT code, once with HSE06 and twice with dielectric-dependent PBE0, 6 runs (104 atoms): 229 to 577 s each on 16 vCPUs (AMD EPYC, Intel Xeon).", "melt and quench of the insulator on the channel with PET-MAD, 10 runs (234 atoms): 808 to 2,080 s each on 16 vCPUs (AMD EPYC).", "r²SCAN relaxation of the stack in our DFT code, 10 runs (234 atoms): 269 to 484 s each on 16 vCPUs (AMD EPYC, Intel Xeon)."]}